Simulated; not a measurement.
{"formula": "LiMgHgBi", "space_group": "F-43m", "property": "band gap", "method": {"name": "HSE06, without phonons or spin–orbit coupling, but for the values that name the coupling", "program": "dft", "known_error": "In our tests on 27 semiconductors to which it gave under 1 eV, HSE06 missed the measured gap by 0.2 eV on average."}, "notes": ["HSE06's band edges were sought on its k-mesh, at points where the ground state's bands lie at or near their edges, and where its own levels pointed to a narrower gap. So a place that symmetry doesn't fix is usually taken from those bands, and is only rough.", "The change that spin–orbit coupling makes to the gap is from HSE06 made self-consistent with it.", "In our tests on 16 gaps under 4 eV, HSE06 with the coupling was 0.2 eV narrower than measured on average, and it can be 1 eV narrower in an ionic crystal.", "Coordinates of k are in the reciprocal axes of the conventional cell."], "caution": "Some of these results are doubtful; see the notes after them.", "structure": {"cell": {"a": 7.153}, "sites": [["Li", "4a", 0, 0, 0], ["Mg", "4b", 0.5, 0.5, 0.5], ["Hg", "4c", 0.25, 0.25, 0.25], ["Bi", "4d", 0.75, 0.75, 0.75]], "relaxed_in": "r²SCAN", "starting_structure": "a calculated one from the Alexandria database"}, "values": {"band_gap_eV": 0.14, "gap_type": "direct", "valence_top_at": "near k = (0.38, 0.38, 0)", "conduction_bottom_at": "near k = (0.38, 0.38, 0)", "least_direct_gap_eV": 0.14, "band_gap_with_spin_orbit_eV": 0.0}, "ground_state": {"method": "r²SCAN", "program": "dft", "energy_above_hull_meV_per_atom": 70, "band_gap_eV": 0.23, "band_gap_with_spin_orbit_eV": 0.0, "magnetic_order": "none"}, "notes_on_the_results": {"notes": ["With the coupling, any gap is under 0.05 eV."]}, "run_times": {"this_property": ["HSE06 single point with band energies, 4 runs (4 atoms, 6×6×6 k-mesh): from 14 s (bands at 4 k-points) to 23 s (bands at 11 k-points) on 16 vCPUs, summing to 73 s.", "HSE06+SOC single point with band energies (4 atoms, 6×6×6 k-mesh, bands at 2 k-points): 2.8 min on 16 vCPUs (Intel Xeon).", "Together these used 64 vCPU-minutes."]}}